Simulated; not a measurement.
{"material": "amorphous Si₆₀La₂₄Al₁₆ oxide", "nominal_atomic_percent": {"Al": 5.71, "La": 8.57, "O": 64.29, "Si": 21.43}, "how_its_cells_were_made": "The learned potential PET-MAD-S 1.6 cooled 6 melts of about 98 atoms (starting temperature 3800 to 4400 K) at 84 to 96 K/ps, with its pressure corrected to DFT's, to 45% of their starting temperature, and then to 300 K in a few ps. VASP, in r²SCAN+rVV10 without spin, then relaxed each glass's atoms and volume at 0 K. Springs kept the hot anions from pairing. So fast a quench leaves more disorder than a real glass has, and the composition may really crystallise or unmix.", "cell": "Number 2 of 6. One cell's values scatter about the glass's.", "atoms_in_the_cell": {"Al": 5, "La": 9, "O": 63, "Si": 21}, "structure": {"method": "A learned potential's quench, last relaxed in r²SCAN+rVV10 by our DFT code.", "cubic_cell_side_angstrom": 11.239, "positions_angstrom": {"Al": [[4.87, 6.5, 10.43], [9.11, 4.93, 10.53], [10.61, 1.42, 8.07], [3.73, 10.12, 7.56], [4.53, 9.18, 0.5]], "La": [[7.62, 8.26, 10.0], [3.22, 9.96, 3.55], [7.08, 10.35, 2.78], [8.52, 7.12, 6.04], [4.8, 2.2, 4.81], [1.41, 7.46, 5.92], [8.24, 1.18, 10.32], [10.34, 9.43, 0.75], [4.84, 6.31, 5.61]], "O": [[4.54, 10.28, 10.34], [2.59, 8.91, 7.98], [5.77, 3.83, 8.33], [0.86, 7.76, 2.36], [5.57, 7.87, 0.04], [10.12, 5.81, 6.91], [3.03, 0.96, 2.57], [8.16, 4.86, 9.09], [5.32, 9.58, 7.23], [9.86, 9.55, 5.86], [10.73, 5.45, 10.2], [1.42, 2.1, 0.55], [0.7, 10.82, 0.01], [9.44, 0.11, 7.83], [9.84, 6.32, 2.14], [3.31, 0.45, 8.59], [5.5, 1.68, 6.81], [3.77, 1.44, 11.24], [7.75, 2.09, 8.34], [10.42, 3.04, 7.48], [2.7, 2.45, 6.72], [8.13, 8.29, 1.68], [8.3, 8.85, 7.72], [9.81, 10.06, 3.16], [0.94, 9.59, 4.59], [3.51, 4.4, 5.32], [3.32, 3.42, 1.76], [6.92, 5.74, 6.87], [6.39, 3.57, 1.96], [5.1, 9.93, 1.96], [0.99, 7.06, 8.63], [11.02, 3.54, 2.4], [9.21, 3.48, 0.29], [3.22, 7.85, 4.8], [6.06, 4.35, 4.48], [5.29, 10.49, 4.65], [1.41, 3.12, 4.48], [7.18, 1.08, 1.19], [8.69, 2.62, 2.74], [6.55, 1.42, 3.61], [10.75, 1.53, 9.83], [1.09, 4.66, 6.54], [8.47, 10.21, 10.89], [7.51, 10.63, 6.01], [4.56, 5.03, 0.02], [2.99, 8.61, 1.22], [3.34, 7.18, 9.97], [6.01, 6.36, 9.14], [10.43, 7.7, 4.31], [3.18, 6.53, 7.33], [6.54, 8.26, 5.24], [0.62, 5.59, 3.78], [7.35, 5.96, 2.82], [2.46, 5.92, 1.38], [3.04, 11.11, 6.23], [4.74, 5.52, 2.59], [9.97, 7.97, 9.98], [8.14, 6.12, 0.21], [5.63, 1.34, 9.45], [10.25, 3.99, 5.02], [10.27, 1.29, 1.08], [0.88, 7.56, 11.15], [0.85, 0.75, 7.51]], "Si": [[0.16, 3.98, 3.89], [0.28, 1.11, 11.21], [4.3, 0.59, 9.99], [11.03, 6.79, 3.09], [6.18, 4.83, 2.97], [3.77, 4.93, 1.39], [6.12, 9.74, 5.82], [2.18, 3.71, 5.82], [7.17, 2.19, 2.35], [6.19, 2.25, 8.13], [2.62, 7.39, 8.58], [10.6, 9.45, 4.39], [10.67, 4.34, 6.61], [2.37, 0.96, 7.23], [1.93, 7.41, 1.12], [2.88, 1.92, 1.29], [9.82, 2.78, 1.62], [8.79, 10.19, 6.95], [11.21, 6.94, 9.92], [6.76, 5.13, 8.37], [8.28, 6.7, 1.71]]}}, "density": {"method": "The volume that VASP's r²SCAN+rVV10 gave after the learned potential's quench.", "known_error": "It was 4% from the measured density (root mean square) in 45 oxide glasses and dense films.", "g_per_cm3": 3.49}, "thermal_conductivity": {"method": "Calculated by the harmonic theory of Allen and Feldman, in r²SCAN+rVV10 without spin, by our plane-wave PAW DFT code. That relaxed the cell's atoms again at its volume, to 0.003 eV/Å, and found its force constants by perturbation theory, at 500 eV and Γ. They were interpolated to 4×4×4 wavevectors, with the long-ranged forces of the Born charges. A mode's diffusivity sums its couplings to the others by the heat flux, and we gave that sum's delta function a Gaussian's standard deviation of 1.3 meV, which is four spacings of the lower half of the modes. The modes have Bose–Einstein statistics, and the structure is frozen at every temperature. Anharmonicity, the long free paths of sound waves, any electrons' heat and a film's interfaces are left out.", "known_error": "It usually reads low, and it failed its check on films. For about 55 bulk oxide glasses at room temperature, it gave a median 0.8 of the measured value, and 0.65 to 1.1 for eight in ten. About a quarter of those were measured as diffusivities, which we multiplied by our own heat capacities. For 19 oxide and nitride films the median was 0.8 too, but that range was 0.5 to 1.6, and it predicted the changes between one laboratory's films no better than assuming none. In–Zn and In–Ga–Zn oxides read 0.45 to 0.75, and no oxide of Hf or Zr could be checked. Other temperatures are nearly unchecked, and the cold values can be much lower still, as Si₃N₄'s was at 100 K.", "at_300_k_w_per_m_k": 0.734, "along_x_y_and_z_at_300_k_w_per_m_k": [0.836, 0.719, 0.648], "by_temperature_w_per_m_k": {"100 K": 0.385, "150 K": 0.519, "200 K": 0.614, "250 K": 0.683, "300 K": 0.734, "400 K": 0.804, "500 K": 0.846, "600 K": 0.874}}, "dielectric_response": {"method": "Perturbation theory in r²SCAN+rVV10 by our DFT code, on a shifted 2×2×2 mesh, with the ions' part from the harmonic modes at Γ. One soft mode can dominate that part in a cell.", "known_error": "These weren't themselves checked against measurements. In 356 oxide cells both constants were a median 2% above those of a method in VASP, whose static constant erred by about 25% against measured oxides. That one was 1.6 to 1.8 times too high for five of nine films with much La or Zr, and only 0.4 to 0.6 of the four highest measured constants, those of Nb₂O₅, SrTa₂O₆, LaLuO₃ and a bismuth borate.", "electronic_dielectric_constant": 2.73, "static_dielectric_constant": 8.96, "mean_born_charges_e": {"Al": 2.76, "La": 3.84, "O": -1.84, "Si": 3.23}}, "run_times": ["r²SCAN+rVV10 relaxation, perturbation theory with a field and Allen–Feldman sums in our DFT code (98 atoms): 537 s on 16 vCPUs (AMD EPYC)."]}